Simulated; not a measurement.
{"formula": "Y3ScIr8", "space_group": "R3m", "property": "relaxed structure and formation energy", "method": {"name": "r²SCAN", "program": "dft", "known_error": "On alloys and other crystals with few anions or none in our tests, it missed measured formation enthalpies by 0.05 eV per atom and volumes by 1.5% on average. Its competing phases and elements may have used any of our builds. Put on one zero, their energies agreed within 0.13 meV per atom in nine of ten, but about one magnetic run in fifty ended in another state."}, "notes": ["A learned potential took the relaxation's first steps, and DFT finished it. No distortion of lower symmetry was looked for, except any that an order of spins or orbitals brings, so the crystal may be unstable against one.", "The values with spin–orbit coupling rest on a further run, with no atom moved. All the others leave it out.", "The hull is built from a list of measured and predicted phases of these elements, in the same method. Most of those were relaxed by a learned potential and then loosely by DFT, which in a few left the potential's cell as it was.", "In our tests the cohesive energies of 22 transition metals missed by 0.4 eV per atom on average, and a compound carries its elements' errors in proportion.", "The states at the Fermi level are averaged over about 0.1 eV.", "A label such as Y1 counts that element's sites, in the structure's order.", "The formation energy is relative to hcp Y (ferromagnetic in r²SCAN, unlike the real metal; the moments lower that metal by about 40 meV per Y atom), hcp Sc (ferromagnetic in r²SCAN, unlike the real metal; the moments lower that metal by about 40 meV per Sc atom) and fcc Ir.", "Our list of phases has no other structure of this formula, so none was compared."], "caution": "Some of these results are doubtful; see the notes after them.", "values": {"formation_energy_eV_per_atom": -0.852, "energy_above_hull_meV_per_atom": 14, "cohesive_energy_eV_per_atom": 6.97, "band_gap_eV": 0.0, "states_at_fermi_level_per_eV_per_atom": 0.54, "unenhanced_sommerfeld_coefficient_mJ_per_K2_per_mol_of_atoms": 1.27, "density_g_per_cm3": 14.58, "volume_Å3_per_atom": 17.55, "magnetic_order": "none", "formation_energy_with_spin_orbit_eV_per_atom": -0.862, "band_gap_with_spin_orbit_eV": 0.0, "states_at_fermi_level_with_spin_orbit_per_eV_per_atom": 0.69, "dimensions_of_bonding": 3, "is_polar": true, "nearest_neighbours_Å": {"Ir–Ir": 2.63, "Sc–Ir": 3.06, "Y–Ir": 3.06}, "neighbours": {"Y1": "12 Ir (3 at 3.06, 3 at 3.10 and 6 at 3.11 Å), 3 Sc at 3.23 Å and 1 Y at 3.27 Å", "Y2": "12 Ir (3 at 3.11, 6 at 3.12 and 3 at 3.14 Å) and 4 Y (3 at 3.26 and 1 at 3.27 Å)", "Y3": "12 Ir (6 at 3.10, 3 at 3.12 and 3 at 3.17 Å), 1 Sc at 3.22 Å and 3 Y at 3.26 Å", "Sc": "12 Ir (3 at 3.06, 3 at 3.10 and 6 at 3.11 Å) and 4 Y (1 at 3.22 and 3 at 3.23 Å)", "Ir1": "6 Ir (3 at 2.63 and 3 at 2.64 Å), 3 Y at 3.10 Å and 3 Sc at 3.10 Å [icosahedron]", "Ir2": "6 Ir at 2.67 Å and 6 Y (3 at 3.11 and 3 at 3.12 Å) [icosahedron]", "Ir3": "6 Ir (1 at 2.63, 4 at 2.65 and 1 at 2.67 Å), 4 Y (1 at 3.06, 2 at 3.10 and 1 at 3.14 Å) and 2 Sc at 3.11 Å [icosahedron]", "Ir4": "6 Ir (3 at 2.64, 2 at 2.66 and 1 at 2.67 Å), 1 Sc at 3.06 Å and 5 Y (2 at 3.11, 2 at 3.12 and 1 at 3.17 Å) [icosahedron]"}, "lowest_mixture_of_other_formulas": [{"formula": "YIr2", "space_group": "Fd-3m", "share_of_atoms": 0.75, "formation_energy_eV_per_atom": -0.872, "structure_is_from": "the Materials Project"}, {"formula": "ScIr2", "space_group": "P6_3/mmc", "share_of_atoms": 0.25, "formation_energy_eV_per_atom": -0.848, "structure_is_from": "OQMD"}], "energy_above_that_mixture_meV_per_atom": 14}, "structure": {"cell": {"a": 5.3, "c": 25.969}, "sites": [["Y", "3a", 0, 0, 0], ["Y", "3a", 0, 0, 0.126], ["Y", "3a", 0, 0, 0.5031], ["Sc", "3a", 0, 0, 0.6273], ["Ir", "3a", 0, 0, 0.3136], ["Ir", "3a", 0, 0, 0.8138], ["Ir", "9b", 0.1664, 0.8336, 0.8981], ["Ir", "9b", 0.1672, 0.8328, 0.3962]], "relaxed_in": "r²SCAN", "before_relaxation": {"source": "a calculated one from the Alexandria database", "space_group": "R3m", "cell": {"a": 5.337, "c": 26.119}, "sites": [["Y", "3a", 0, 0, 0], ["Y", "3a", 0, 0, 0.1259], ["Y", "3a", 0, 0, 0.503], ["Sc", "3a", 0, 0, 0.6271], ["Ir", "3a", 0, 0, 0.3136], ["Ir", "3a", 0, 0, 0.8137], ["Ir", "9b", 0.1664, 0.8336, 0.898], ["Ir", "9b", 0.1672, 0.8328, 0.3962]]}}, "notes_on_the_results": {"notes": ["The ScIr₂ in the mixture lies 37 meV per atom below a measured form, which is in space group Fd-3m (COD 2310175).", "The relaxed crystal is itself among the listed phases, one from Alexandria.", "No lower state came from starting with parallel spins.", "Spin–orbit coupling's change in the states at the Fermi level is so large that it may come from a sharp peak in the density of states, and is then unreliable."]}, "run_times": {"relaxation_and_ground_state": ["The learned potential PET-MAD, first guess at the structure, which DFT may not use (12 atoms): 9 s on 4 vCPUs (AMD EPYC).", "r²SCAN single point, 5 runs (12 atoms): from 18 s (196 k-points, light settings) to 55 s (196 k-points, spin-polarised, light settings) on 4 vCPUs (Intel Xeon), summing to 3.2 min.", "r²SCAN relaxation (12 atoms, 196 k-points, 4 steps): 28 s on 16 vCPUs (Intel Xeon).", "r²SCAN single point with band energies (12 atoms, 256 k-points, bands at 150 k-points): 40 s on 16 vCPUs (Intel Xeon).", "r²SCAN single point with density of states (12 atoms, 108 k-points, 864-point k-mesh for the density of states): 17 s on 16 vCPUs (Intel Xeon).", "r²SCAN+SOC single point with density of states (12 atoms, 108 k-points, 864-point k-mesh for the density of states): 63 s on 16 vCPUs (Intel Xeon).", "Together these used 53 vCPU-minutes."]}}